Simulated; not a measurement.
{"formula": "SrAcON", "space_group": "P4/mmm", "property": "Bader charges", "method": {"name": "r²SCAN, with Bader's analysis of the density", "program": "our DFT code", "known_error": "In our tests on over 100 crystals, our DFT code's and VASP's mean charges of an element differed by 0.01 e in the median, and by about 0.3 e at most, in perchlorates, where our DFT code's match a calculation with all the electrons."}, "notes": ["A Bader charge is not an oxidation state: in a salt it's usually smaller, and in an alloy it also counts how the atoms share the space.", "Our own script averages the atoms' charges, and gives any maximum of the density on a bond between two like atoms of a non-metal or metalloid to those atoms.", "The values leave out spin–orbit coupling.", "The remaining notes are on the crystal's structure and ground state.", "With spin–orbit coupling a gap in r²SCAN is usually too narrow, so it needn't be nearer the real one than the gap without."], "caution": "The crystal's structure or ground state is in some doubt; see the notes after the results.", "values": {"mean_charges_e": {"Sr": 1.5, "Ac": 1.98, "O": -1.52, "N": -1.96}, "mean_basin_volumes_Å3": {"Sr": 17.7, "Ac": 23.2, "O": 17.6, "N": 19.0}}, "structure": {"cell": {"a": 3.817, "c": 5.326}, "sites": [["Sr", "1a", 0, 0, 0], ["Ac", "1d", 0.5, 0.5, 0.5], ["O", "1c", 0.5, 0.5, 0], ["N", "1b", 0, 0, 0.5]], "relaxed_in": "r²SCAN", "starting_structure": "a calculated one from the Open Quantum Materials Database"}, "ground_state": {"method": "r²SCAN", "program": "our DFT code", "energy_above_hull_meV_per_atom": 32, "magnetic_order": "none"}, "notes_on_the_results": {"notes": ["The remaining notes are on the crystal's structure and ground state.", "In r²SCAN, a gap as narrow as this crystal's is often half the real one, or less."]}, "run_times": {"this_property": ["Our DFT code, r²SCAN single point with Bader charges (4 atoms, 490 k-points): 9 s on 4 vCPUs (Intel Xeon)."]}}